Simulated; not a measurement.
{"formula": "C9H15NO", "space_group": "P2_1", "property": "refractive index and optical absorption", "method": {"name": "r²SCAN+rVV10 by independent particles, moved to HSE06's gap, without excitons, local fields, phonons or spin–orbit coupling", "program": "dft", "known_error": "In our tests on three crystals of molecules or rare-gas atoms the refractive index was 6 to 9% too high, partly because their relaxed cells are denser than the measured ones."}, "notes": ["The onsets rest on HSE06's gap, which is too narrow in such crystals, and leave out excitons, which lower a real edge and so take back much of that error, or reverse it. In our two tests, that gap lay 0.3 and 0.4 eV above the measured edge of absorption.", "Coordinates of k are in the reciprocal axes of the conventional cell.", "The remaining notes are on the crystal's structure and ground state.", "In a crystal of molecules, the gap in r²SCAN+rVV10 was typically 35 to 45% narrower than by G₀W₀ in our tests."], "values": {"refractive_index_at_long_wavelengths": 1.6, "electronic_permittivity": 2.57, "refractive_index_at_589_nm": 1.62, "refractive_index_at_589_nm_by_polarisation": {"at 37° from c": 1.58, "at 45° from a": 1.64, "along b": 1.64}, "birefringence_at_long_wavelengths": 0.058, "birefringence_at_589_nm": 0.062, "abbe_number": 62, "onset_of_direct_absorption_at_1_per_μm_eV": 6.51, "onset_above_band_gap_eV": 0.1, "onset_of_direct_absorption_at_10_per_μm_eV": 6.65, "direct_absorption_at_589_nm_per_μm": 0, "efficiency_of_an_ideal_solar_cell_0.5_μm_thick_by_direct_absorption_percent": 0.0}, "structure": {"cell": {"a": 5.12, "b": 8.321, "c": 9.706, "beta": 97.14}, "sites": [["C", "2a", 0.0236, -0.0011, 0.258], ["C", "2a", 0.0396, 0.6634, 0.807], ["C", "2a", 0.0408, 0.3852, 0.8651], ["C", "2a", 0.0659, 0.7882, 0.6961], ["C", "2a", 0.0977, 0.2129, 0.8281], ["C", "2a", 0.2013, 0.2957, 0.3947], ["C", "2a", 0.2899, 0, 0.3451], ["C", "2a", 0.2763, 0.4719, 0.9455], ["C", "2a", 0.2879, 0.1313, 0.4561], ["H", "2a", 0.0789, 0.6561, 0.2256], ["H", "2a", 0.1193, 0.8894, 0.0689], ["H", "2a", 0.1235, 0.2012, 0.1362], ["H", "2a", 0.1207, 0.9052, 0.7419], ["H", "2a", 0.1265, 0.4769, 0.6722], ["H", "2a", 0.1646, 0.1407, 0.9195], ["H", "2a", 0.1519, 0.0948, 0.5293], ["H", "2a", 0.2207, 0.752, 0.6339], ["H", "2a", 0.1937, 0.3826, 0.4787], ["H", "2a", 0.2525, 0.2083, 0.7599], ["H", "2a", 0.3345, 0.8832, 0.3945], ["H", "2a", 0.3481, 0.3406, 0.331], ["H", "2a", 0.399, 0.7129, 0.9471], ["H", "2a", 0.4429, 0.0251, 0.2787], ["H", "2a", 0.4823, 0.1407, 0.5171], ["O", "2a", 0.4446, 0.4106, 0.0319], ["N", "2a", 0.2702, 0.6266, 0.9054]], "relaxed_in": "r²SCAN+rVV10", "starting_structure": "a measured one from the Crystallography Open Database"}, "ground_state": {"method": "r²SCAN+rVV10", "program": "dft", "energy_above_hull_meV_per_atom": 75, "magnetic_order": "none"}, "notes_on_the_results": {"notes": ["Every transition is moved up by 1.21 eV, which makes the least direct gap 6.45 eV, as in HSE06. The band gap in HSE06 is 6.41 eV, and without phonons nothing is absorbed between the two.", "The transition across r²SCAN+rVV10's least direct gap, at the zone-boundary point k = (0.5, 0, −0.5), is weak: its Kane energy 2|p|²/m is 0.01 eV, as a mean over polarisations. The first transition at that point whose mean Kane energy is 1 eV or more lies 2.78 eV higher.", "Some polarisation reaches 1 per μm at 6.49 eV, and at 6.75 eV all of them do, a spread of 0.26 eV. The first polarisation lies along b and the last at 22° from a, 90° apart.", "Up to 13 eV, the mean ε₂, smoothed by 0.1 eV, has a peak of 1.5 at 7.1 eV.", "The remaining notes are on the crystal's structure and ground state.", "Its volume ends 8% smaller than in the measured structure from which it began. The calculation leaves out thermal and zero-point expansion."]}, "run_times": {"this_property": ["HSE06 single point with band energies (52 atoms, 16 k-points, bands at 5 k-points): 29 s on 16 vCPUs (Intel Xeon).", "r²SCAN+rVV10 single point with independent-particle optics (52 atoms, 54 k-points, 173 bands, k·p interpolation between the k-points): 32 s on 16 vCPUs (AMD EPYC).", "r²SCAN+rVV10 single point with independent-particle optics (52 atoms, 54 k-points, 1 k-point for the optics, 78 empty bands): 33 s on 16 vCPUs (AMD EPYC).", "Together these used 25 vCPU-minutes."]}}